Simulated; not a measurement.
{"formula": "Sc2Co", "space_group": "C2/m", "property": "Bader charges", "method": {"name": "r²SCAN, with Bader's analysis of the density", "program": "our DFT code", "known_error": "In our tests on over 100 crystals, our DFT code's and VASP's mean charges of an element differed by 0.01 e in the median, and by about 0.3 e at most, in perchlorates, where our DFT code's match a calculation with all the electrons."}, "notes": ["Sites are numbered by element in the order of the structure's list, and are given only where an element's atoms differ by 0.05 e or more.", "A Bader charge is not an oxidation state: in a salt it's usually smaller, and in an alloy it also counts how the atoms share the space.", "Our own script averages the atoms' charges, and gives any maximum of the density on a bond between two like atoms of a non-metal or metalloid to those atoms.", "Electrons between the atoms, as in an electride, count as an atom's unless the density has a maximum there.", "The remaining notes are on the crystal's structure and ground state.", "r²SCAN puts the magnetic metals Cr, Fe and Co too low in energy beside many of their compounds, so one that has been made can seem unstable, most of all where that element is among its competing phases.", "r²SCAN can give a metal moments that are too large, or that the real one lacks, and can choose the wrong order."], "structure": {"cell": {"a": 11.271, "b": 3.287, "c": 7.411, "beta": 122.74}, "sites": [["Sc", "4i", 0.0887, 0, 0.3937], ["Sc", "4i", 0.3365, 0, 0.929], ["Co", "4i", 0.3741, 0, 0.3061]], "relaxed_in": "r²SCAN", "starting_structure": "a calculated one from the Alexandria database"}, "values": {"mean_charges_e": {"Sc": 1.12, "Co": -2.24}, "charges_of_unlike_sites_e": {"Sc1": 1.27, "Sc2": 0.97}, "mean_basin_volumes_Å3": {"Sc": 15.2, "Co": 27.4}}, "ground_state": {"method": "r²SCAN", "program": "our DFT code", "energy_above_hull_meV_per_atom": 46, "magnetic_order": "antiferromagnetic"}, "run_times": {"this_property": ["Our DFT code, r²SCAN single point with Bader charges (12 atoms, 432 k-points, spin-polarised): 1.9 min on 16 vCPUs (Intel Xeon)."]}}